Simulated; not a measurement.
{"formula": "SnS", "space_group": "Cmcm", "property": "point defect", "of": {"defect": "S on Sn's site"}, "method": {"name": "DD-RSH-CAM supercell at one k-point, with the atoms held where r²SCAN+rVV10 left them after a search in PBEsol, and corrected for its size", "program": "VASP 6.6.1, with our DFT code for the band gap and the permittivities, and pydefect 0.10.1 for the correction", "known_error": "This sort of defect wasn't checked systematically, but donors' levels deeper than 0.1 eV were 0.4 eV from measured ones on average, and anion vacancies' 0.2 eV."}, "notes": ["The remaining notes are on the crystal's structure and ground state.", "A real form can lie above another if it is made at high pressure or temperature. DFT can also misrank two forms, as r²SCAN puts rutile above anatase, and hcp Co above bcc."], "caution": "Some of these results are doubtful; see the notes after them.", "values": {"host_band_gap_eV": 0.42, "stable_charges": [0], "further_charges_may_be_stable": true, "transition_levels": []}, "structure": {"cell": {"a": 4.062, "b": 11.565, "c": 4.063}, "sites": [["Sn", "4c", 0, 0.1251, 0.25], ["S", "4c", 0, 0.3476, 0.25]], "relaxed_in": "r²SCAN+rVV10", "starting_structure": "a measured one from the Crystallography Open Database"}, "ground_state": {"method": "r²SCAN+rVV10", "program": "our DFT code", "energy_above_hull_meV_per_atom": 23, "magnetic_order": "none"}, "notes_on_the_results": {"notes": ["By its imaginary polar vibration the perfect crystal would distort at 0 K, and these numbers are for the undistorted form.", "Charges from +2 to 0 were calculated, in a supercell of 48 atoms whose images lie 11.6 Å apart. There, at one mean-value k-point, away from Γ, VASP relaxed ten defect structures with PBEsol, and then, with r²SCAN+rVV10, the best at each charge that the defect held. A relaxation stops, often at its first step in the second functional, once it is predicted to gain under 4 meV more in the first or 8 meV in the second, and that gain is counted. One that runs out of steps may have up to 50 meV left. The size correction (after Kumagai and Oba) uses a static permittivity taken as 20 to over 200 by axis. In our DFT code's perturbation theory with r²SCAN a polar vibration is imaginary, at 97i cm⁻¹, so the crystal has no static permittivity of its own, and that vibration is taken as real and very soft.", "VASP then ran DD-RSH-CAM on two of the defect's structures and on the perfect cell, with the atoms held. Those are the states that were stable in r²SCAN or might become so, and the hybrid hasn't tested any other charge. The valence-band top is the perfect cell's highest level, moved by r²SCAN's step from its k-point to the true top, and the gap of 0.4 eV is DD-RSH-CAM's by our DFT code. These values leave out spin–orbit coupling, which narrows the ground state's gap by 0.02 eV. DD-RSH-CAM's share of exact exchange falls from 100% at short range to 6% at long range, which is the inverse of the crystal's electronic permittivity, and is half way between at 0.4 Å.", "The defect is neutral at every Fermi level, with no level found in the gap. No positive state was found to be stable in the gap (though the crossing (+1/0) lies only 0.22 eV inside the valence band). No negative state was found to be stable in the gap.", "Counting from the valence-band top, the study from r²SCAN+rVV10's energies, in HSE06's gap of 0.6 eV, has no level in the gap.", "At a charge of 0, it has 2 S at 2.08 Å, where Sn had 5 S at 2.57 to 2.89 Å (of which 3 S are now 3.25 to 3.48 Å away), and lies 0.5 Å off the site.", "No run was made at a negative charge, since the search stops where PBEsol shows no level of the defect's own for more electrons, so such a state isn't ruled out.", "Places off the site weren't searched at a charge of +2, and so small an ion may lie lower at one. Only the nearest neighbours are listed, so longer bonds may be left out.", "The remaining notes are on the crystal's structure and ground state.", "The crystal lies 23 meV per atom above another structure of this formula, a measured one (COD 8104281) in space group Pnma.", "In r²SCAN+rVV10, a gap as narrow as this crystal's is often half the real one, or less."]}, "run_times": {"this_property": ["Our DFT code, r²SCAN DFPT permittivity and Born charges with their ground state (4 atoms, 240 k-points, 750-point k-mesh for the density and further k-points of its own for the field's response): 81 s on 4 vCPUs (AMD EPYC).", "Our DFT code, RPA@r²SCAN dielectric matrix at one q-point with its ground state (4 atoms, 6 k-points, 857 empty bands, 150 eV screening cutoff): 10 s on 4 vCPUs (AMD EPYC).", "Our DFT code, DD-RSH-CAM single point (4 atoms, 300 k-points): 34 s on 16 vCPUs (AMD EPYC).", "Our DFT code, DD-RSH-CAM's screened stand-in single point with band energies, 3 runs (4 atoms, 300 k-points): from 76 s (bands at 5 k-points) to 97 s (bands at 7 k-points) on 16 vCPUs (AMD EPYC), summing to 4.3 min.", "Our DFT code, r²SCAN single point, 2 runs (4 atoms): 4 s (120 k-points) and 5 s (400 k-points) on 4 vCPUs.", "Our DFT code, r²SCAN single point with band energies, 5 runs (4 atoms): from 3 s (240 k-points, bands at 10 k-points) to 15 s (240 k-points, bands at 239 k-points) on 4 vCPUs, summing to 32 s.", "Our DFT code, HSE06 single point with band energies (4 atoms, 300 k-points, bands at 5 k-points): 73 s on 16 vCPUs (AMD EPYC).", "Our DFT code, r²SCAN DFPT Γ-point phonons, permittivity and Born charges with their ground state (4 atoms, 240 k-points, 750-point k-mesh for the density and further k-points of its own for the field's response): 39 s on 16 vCPUs (AMD EPYC).", "pydefect, finite-size charge corrections, 7 runs: 2 to 3 s each on 4 vCPUs, summing to 15 s.", "Its runs, timed or not, include those on the perfect crystal, and the semilocal search for the defect's structures."]}}